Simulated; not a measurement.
{"conductor": "Ir (fcc)", "boundary": "Σ5 (001) twist boundary", "disorientation_deg": 36.9, "guest": "W", "series": ["The resistance that guests add to the Σ5 (001) twist boundary of Ir (fcc)", "The resistance that W adds to conductors' grain boundaries"], "method": "Landauer transmission at zero bias between two semi-infinite perfect crystals, from plane-wave PAW DFT in our DFT code, in r²SCAN, PBEsol, LAK (the meta-GGA of Lebeda, Aschebrock and Kümmel) and PBEsol+SOC (with spin–orbit coupling), all on one structure. The junction's potential comes from a slab of 140 atoms, with about 15 Å or more of each crystal, k-points that span 38 Å or more, a Gaussian smearing of 0.1 eV and no search for lower electronic states. Each crystal's potential comes from a bulk run of its own. The plane waves fade out smoothly around 570 eV in r²SCAN, 330 eV in PBEsol, 570 eV in LAK and 330 eV in PBEsol+SOC. The conductance per area, G, is averaged over the electrons' energies at 300 K, with the atoms at rest, and is summed over 704 inequivalent k-points in r²SCAN, which the program refined. With G₁ and G₂ the perfect crystals' ballistic conductances, the specific resistance is 1/G − (1/G₁ + 1/G₂)/2, a formula that takes the arriving electrons' directions to be randomised. 1 fΩ m² is 10⁻¹⁵ Ω m². Those sizes and methods are of the cell with 2.71 guests per nm². The clean boundary has the same cutoffs, in its own repeat.", "structure_found_by": "The clean boundary is flat, ordered and at 0 K. 1,067 trials on interatomic potentials, ranked by the learned potential PET-MAD, proposed its forms. r²SCAN relaxed the best in a periodic bicrystal, whose boundaries are about 14 Å apart, and this is the lowest that ended soundly, or the simplest that ties with it. It was then set between two perfect crystals at r²SCAN's lattice, which were held at the offset of that bicrystal's grains, and r²SCAN relaxed the 23 Å between them again, in a slab with about 7 Å or more of each. At 1.35 guests per nm², a learned potential proposed the guest's sites, r²SCAN relaxed 10 of them, and the lowest sound one was taken. Each denser cell starts from that site in a smaller repeat, with no new search, so it needn't be the lowest form at its coverage, and whether it would form wasn't calculated. Every cell was relaxed as a bicrystal with guests at one of its two boundaries, whose grains could part and slide, and then between perfect crystals as the clean one was. The guests are an ordered array, and not a random one. The dilute guest had no moment over 0.1 μB, so no cell has spin.", "tests": "On 15 ordered grain boundaries in 11 conductors, 25 Å of each crystal in the slab changed the resistance by at most 0.5%. Relaxing a region about 10 Å thicker around each of those boundaries changed its resistance by at most 2%. As a second code, SIESTA with TBtrans repeated 200 of our smaller ordered boundaries in PBEsol, on the same structures and by the same formula. Of those, 95 had a guest, and 183 were drawn at random. It gave no result on 2 more. Our DFT code's whole resistance differed from SIESTA's by a median 1.3%, and by at most 20%. In seven null tests, in which the guest was the host's own atom in a shaken supercell, the resistance came within 1.5% of the clean boundary's, and our margin for a real change is twice that. Without the refined run, what the guests add in the main method moved by a median 0.2% of the clean boundary's resistance, and by at most 3%, in 51 cells of 19 cases. A null test at copper's coherent twin was then 3.6% off, so without that run the margin is 7% at a boundary that reflects under a tenth.", "lab_check": "We found no usable measurement of what a known amount of an impurity adds to a boundary's resistance. On elemental metals' clean boundaries this method missed its lab check, as in earlier studies, since real polycrystals resisted up to several times as much.", "the_dilute_site": {"about": "In r²SCAN, PBEsol and RPBE, on r²SCAN's structures, scaled to each method's lattice, at a fixed length and at 0 K. A negative energy favours the boundary over the guest's lowest site in the bulk. In 20 tests, twice the area moved such an energy by about 0.04 eV on average (3 to 6% of the mean size), and by 0.2 eV at most. The lab check above isn't of these energies.", "sort": "in place of Ir", "distance_from_the_boundary's_plane_A": 2.93, "segregation_energy_eV": {"r²SCAN": -0.21, "PBEsol": -0.21, "RPBE": -0.19}}, "by_coverage": [{"guests_per_nm2": 1.35, "guests'_spacing_along_their_rows_and_between_those_A": [8.6, 8.6], "doubts": ["Some of these results are doubtful; see the notes after them."], "results": {"r²SCAN": {"specific_resistance_fOhm_m2": 0.665, "conductance_per_fOhm_m2": 0.8634, "perfect_crystal's_ballistic_conductance_per_fOhm_m2": 2.03, "percent_of_channels_reflected": 57.4, "percent_that_must_reflect_for_want_of_a_channel_at_the_same_wavevector_of_this_cell": 3.0, "program's_estimate_of_the_k_sum's_error_in_the_conductance_percent": 0.7}, "PBEsol": {"specific_resistance_fOhm_m2": 0.66, "conductance_per_fOhm_m2": 0.8699, "perfect_crystal's_ballistic_conductance_per_fOhm_m2": 2.04, "percent_of_channels_reflected": 57.4, "percent_that_must_reflect_for_want_of_a_channel_at_the_same_wavevector_of_this_cell": 3.0, "program's_estimate_of_the_k_sum's_error_in_the_conductance_percent": 0.7}, "LAK": {"specific_resistance_fOhm_m2": 0.688, "conductance_per_fOhm_m2": 0.8402, "perfect_crystal's_ballistic_conductance_per_fOhm_m2": 1.99, "percent_of_channels_reflected": 57.8, "percent_that_must_reflect_for_want_of_a_channel_at_the_same_wavevector_of_this_cell": 3.0, "program's_estimate_of_the_k_sum's_error_in_the_conductance_percent": 0.7}, "PBEsol+SOC": {"specific_resistance_fOhm_m2": 0.669, "conductance_per_fOhm_m2": 0.8408, "perfect_crystal's_ballistic_conductance_per_fOhm_m2": 1.92, "percent_of_channels_reflected": 56.3, "percent_that_must_reflect_for_want_of_a_channel_at_the_same_wavevector_of_this_cell": 4.0, "program's_estimate_of_the_k_sum's_error_in_the_conductance_percent": 0.5}}, "clean_boundary's_specific_resistance_fOhm_m2": {"r²SCAN": 0.604, "PBEsol": 0.601, "LAK": 0.623, "PBEsol+SOC": 0.612}, "added_resistance_fOhm_m2": {"r²SCAN": 0.061, "PBEsol": 0.059, "LAK": 0.065, "PBEsol+SOC": 0.058}, "added_as_percent_of_the_clean": {"r²SCAN": 10, "PBEsol": 10, "LAK": 10, "PBEsol+SOC": 9}, "agreement": "All 4 methods with a value have it raise the resistance, by 9% to 10%.", "in_r²SCAN": {"guest's_neighbours_within_1.25_times_its_shortest_bonds_A": {"Ir": [2.63, 2.64, 2.64, 2.67, 2.69, 2.7, 2.73, 2.75, 2.75, 2.77, 2.78, 2.79]}, "widening_over_the_clean_boundary_A": 0.0, "grains'_slide_from_the_start_A": 0.04, "largest_change_in_a_distance_under_3.5_A_from_the_start_A": 0.03, "guest's_Bader_charge_e": 1.38}, "notes_on_the_results": {"doubts": ["In r²SCAN and PBEsol and LAK and PBEsol+SOC this cell or the clean one lacks the second, refined self-consistent run, so their difference is less sure."]}}, {"guests_per_nm2": 2.71, "guests'_spacing_along_their_rows_and_between_those_A": [6.1, 6.1], "doubts": ["Some of these results are doubtful; see the notes after them."], "results": {"r²SCAN": {"specific_resistance_fOhm_m2": 0.732, "conductance_per_fOhm_m2": 0.816, "perfect_crystal's_ballistic_conductance_per_fOhm_m2": 2.03, "percent_of_channels_reflected": 59.7, "percent_that_must_reflect_for_want_of_a_channel_at_the_same_wavevector_of_this_cell": 6.0, "program's_estimate_of_the_k_sum's_error_in_the_conductance_percent": 0.6}, "PBEsol": {"specific_resistance_fOhm_m2": 0.723, "conductance_per_fOhm_m2": 0.8239, "perfect_crystal's_ballistic_conductance_per_fOhm_m2": 2.04, "percent_of_channels_reflected": 59.6, "percent_that_must_reflect_for_want_of_a_channel_at_the_same_wavevector_of_this_cell": 6.0, "program's_estimate_of_the_k_sum's_error_in_the_conductance_percent": 0.5}, "LAK": {"specific_resistance_fOhm_m2": 0.759, "conductance_per_fOhm_m2": 0.7928, "perfect_crystal's_ballistic_conductance_per_fOhm_m2": 1.99, "percent_of_channels_reflected": 60.2, "percent_that_must_reflect_for_want_of_a_channel_at_the_same_wavevector_of_this_cell": 7.0, "program's_estimate_of_the_k_sum's_error_in_the_conductance_percent": 0.6}, "PBEsol+SOC": {"specific_resistance_fOhm_m2": 0.735, "conductance_per_fOhm_m2": 0.7971, "perfect_crystal's_ballistic_conductance_per_fOhm_m2": 1.92, "percent_of_channels_reflected": 58.5, "percent_that_must_reflect_for_want_of_a_channel_at_the_same_wavevector_of_this_cell": 6.0, "program's_estimate_of_the_k_sum's_error_in_the_conductance_percent": 0.5}}, "clean_boundary's_specific_resistance_fOhm_m2": {"r²SCAN": 0.604, "PBEsol": 0.601, "LAK": 0.623, "PBEsol+SOC": 0.612}, "added_resistance_fOhm_m2": {"r²SCAN": 0.128, "PBEsol": 0.123, "LAK": 0.136, "PBEsol+SOC": 0.123}, "added_as_percent_of_the_clean": {"r²SCAN": 21, "PBEsol": 20, "LAK": 22, "PBEsol+SOC": 20}, "agreement": "All 4 methods with a value have it raise the resistance, by 20% to 22%.", "in_r²SCAN": {"guest's_neighbours_within_1.25_times_its_shortest_bonds_A": {"Ir": [2.63, 2.63, 2.64, 2.67, 2.7, 2.7, 2.74, 2.76, 2.76, 2.77, 2.78, 2.79]}, "widening_over_the_clean_boundary_A": 0.0, "grains'_slide_from_the_start_A": 0.12, "largest_change_in_a_distance_under_3.5_A_from_the_start_A": 0.1, "guest's_Bader_charge_e": 1.38}, "notes_on_the_results": {"doubts": ["In r²SCAN and PBEsol and LAK and PBEsol+SOC this cell or the clean one lacks the second, refined self-consistent run, so their difference is less sure."]}}], "the_boundary": {"about": "In r²SCAN, for the clean boundary in the periodic bicrystal. A bond joins atoms within 3.28 Å. An atom is disturbed if its neighbours lie, as a root mean square, over a tenth of the shortest bond from their places in either grain.", "lattice_constants_A": [3.845, 3.845, 3.845], "energy_J_m2": 1.34, "excess_volume_A3_per_A2": 0.26, "repeat's_area_A2": 37.0, "the_boundary's_plane_is": "no mirror or glide plane", "disturbed_atoms_per_nm2": 27.1, "net_bonds_missing_per_nm2": 21.6, "shortest_distances_A": {"bicrystal": {"Ir–Ir": 2.5}, "bulk": {"Ir–Ir": 2.72}}}, "structure_at_2.71_guests_per_nm2": {"guest's_place_among_the_atoms_between_counted_from_0": 35, "repeat_in_the_plane_A": [[6.0794, 0.0, 0.0], [0.0, 6.0794, 0.0]], "lower_crystal": {"fills_the_heights_below_A": 2.057, "vectors_A": [[-1.2159, 2.4318, 0.0], [-2.4318, -1.2159, 0.0], [1.8238, -0.6079, 1.9225]], "atoms_A": [["Ir", 5.478, 4.258, 6.863]]}, "atoms_between_A": [["Ir", 1.83, 5.475, 3.018], ["Ir", 5.479, 4.258, 3.019], ["Ir", 3.046, 3.042, 3.017], ["Ir", 0.613, 1.826, 3.018], ["Ir", 4.262, 0.608, 3.019], ["Ir", 3.655, 4.866, 4.935], ["Ir", 1.222, 3.651, 4.935], ["Ir", 4.871, 2.433, 4.935], ["Ir", 2.437, 1.217, 4.935], ["Ir", 0.006, 0.002, 4.94], ["Ir", 5.471, 4.258, 6.864], ["Ir", 0.621, 1.825, 6.863], ["Ir", 4.263, 0.617, 6.863], ["Ir", 3.047, 3.041, 6.857], ["Ir", 1.829, 5.467, 6.864], ["Ir", 0.007, 0.001, 8.789], ["Ir", 2.44, 1.205, 8.784], ["Ir", 1.212, 3.649, 8.785], ["Ir", 4.881, 2.439, 8.786], ["Ir", 3.652, 4.874, 8.785], ["Ir", 3.04, 3.035, 10.686], ["Ir", 5.476, 4.267, 10.724], ["Ir", 0.612, 1.81, 10.726], ["Ir", 4.275, 0.611, 10.725], ["Ir", 1.824, 5.471, 10.729], ["Ir", 4.849, 2.447, 12.552], ["Ir", 2.458, 1.232, 12.556], ["Ir", 1.226, 3.631, 12.555], ["Ir", 3.643, 4.849, 12.558], ["Ir", 0.014, 0.0, 12.814], ["Ir", 3.07, 3.134, 14.641], ["Ir", 4.302, 5.618, 14.865], ["Ir", 0.656, 4.415, 14.892], ["Ir", 5.544, 1.93, 14.9], ["Ir", 1.836, 0.717, 14.917], ["W", 4.885, 3.784, 16.654], ["Ir", 2.48, 4.94, 16.715], ["Ir", 3.708, 1.355, 16.716], ["Ir", 1.265, 2.572, 16.729], ["Ir", 0.003, 0.121, 16.769], ["Ir", 0.631, 4.365, 18.653], ["Ir", 3.089, 3.162, 18.657], ["Ir", 4.283, 5.581, 18.659], ["Ir", 5.511, 1.966, 18.665], ["Ir", 1.873, 0.72, 18.656], ["Ir", 4.902, 3.771, 20.586], ["Ir", 1.24, 2.539, 20.591], ["Ir", 3.686, 1.349, 20.592], ["Ir", 2.482, 4.989, 20.597], ["Ir", 0.046, 0.103, 20.598], ["Ir", 0.646, 4.376, 22.512], ["Ir", 5.512, 1.944, 22.512], ["Ir", 4.293, 5.587, 22.513], ["Ir", 3.08, 3.156, 22.508], ["Ir", 1.864, 0.726, 22.518], ["Ir", 2.471, 4.98, 24.431], ["Ir", 1.255, 2.553, 24.431], ["Ir", 0.035, 0.119, 24.432], ["Ir", 4.903, 3.765, 24.437], ["Ir", 3.687, 1.334, 24.432]], "upper_crystal": {"fills_the_heights_above_A": 25.394, "vectors_A": [[-2.4318, 1.2159, 0.0], [-1.2159, -2.4318, 0.0], [1.8238, 0.6079, 1.9225]], "atoms_A": [["Ir", 4.902, 3.766, 20.588]]}}, "run_times": ["r²SCAN relaxation between two leads, in our DFT code (100 atoms): 26 s on one H200.", "r²SCAN relaxation of a bicrystal and its third vector, in our DFT code, 2 runs (140 atoms): 241 to 301 s each on 32 vCPUs (AMD EPYC, Intel Xeon).", "r²SCAN relaxation between two leads, in our DFT code, 2 runs (100 to 200 atoms): 570 to 985 s each on 32 vCPUs (AMD EPYC, Intel Xeon).", "r²SCAN transmission in our DFT code, in which at least one calculation stopped for want of memory: 774 s on 32 vCPUs (AMD EPYC).", "r²SCAN transmission in our DFT code, 2 runs (140 to 280 atoms): 175 to 544 s each on one H100.", "PBEsol transmission in our DFT code, 3 runs (140 to 280 atoms): 5,226 to 6,001 s each on 32 vCPUs (AMD EPYC, Intel Xeon).", "LAK transmission in our DFT code, in which at least one calculation stopped for want of memory: 250 s on 32 vCPUs (AMD EPYC).", "LAK transmission in our DFT code, 2 runs (140 to 280 atoms): 201 to 630 s each on one H100.", "PBEsol+SOC transmission in our DFT code, 3 runs (140 to 280 atoms): 736 to 2,818 s each on one H100.", "r²SCAN relaxation of a bicrystal and its third vector, in our DFT code, 2 runs (70 atoms): 140 to 287 s each on 16 vCPUs (Intel Xeon, Intel Xeon 6975P-C).", "r²SCAN transmission in our DFT code (140 atoms): 5,662 s on 32 vCPUs (Intel Xeon).", "LAK transmission in our DFT code (140 atoms): 8,906 s on 32 vCPUs (Intel Xeon)."]}